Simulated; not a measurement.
{"material": "amorphous Ti₀.₉Al₀.₁O₁.₉₅ on monolayer MoS₂", "family": "amorphous insulators on monolayer channels", "design": {"channel": "MoS2", "host": "Ti", "guest": "Al", "share": 0.1, "nitrogen": 0}, "what": "one cell of amorphous Ti₀.₉Al₀.₁O₁.₉₅", "formula": "Al4Ti32O70", "method": "Quenched from the melt with the learned potential PET-MAD, which also gave the vibrations, and relaxed with its cell in r²SCAN (our DFT code). The gap with vibrations is from one snapshot, so its difference from the gap at rest is noisy. A gap is at Γ. It passes over one filled level for every 20 anions, and up to as many empty ones that are spread over fewer than ten atoms. The number of empty levels that are passed over is 0 in r²SCAN, 0 in HSE06, and in dielectric-dependent PBE0 0 at rest and 1 in the snapshot. So those four gaps may not all end on the same level. With no empty level passed over in each, and the same filled ones, the gaps would be 3.33, 4.56, 5.13 and 4.72 eV. Our DFT code is version 0.2.0, and VASP is version 6.6.1, in our patched build r10. PET-MAD gives forces in two ways, as the gradient of its energy and by a quicker direct prediction, which needn't agree with it. This cell was quenched with the gradient, and the glasses in the method's own check against measurements with the direct forces. The optical permittivity is from r²SCAN in VASP.", "check_against_measurements": {"summary": "This method failed its check, against 20 barriers for holes by photoemission on MoS₂ and WS₂ of one or more layers. A change of insulator was 1.31 eV off (root mean square), where 0.5 was allowed and predicting no change gives 1.28. The values were 1.0 eV off, and the worst, one each of TiO₂ and ZnO, 2.5 eV. Three changes of channel on silica were 0.95 eV off, against 0.57. Six conduction edges by internal photoemission were from 0.4 eV too low to 1.4 eV too high. These figures are from before hydrogen was tethered to the anions in the melt. The channel's gap, which the barrier for electrons subtracts, is unchecked, as are the density, the permittivity and the bonds.", "properties": {}}, "caveats": ["By our own rule, a cell is partly crystallised if its cations' strongest Bragg peak is over half a perfect crystal's. Glassy ones have 0.15 to 0.4 of it, and some lie between.", "The hybrid's gaps of these glasses can miss those of real films by about 2 eV either way. Silica's is 9.9 eV against a measured 8.9 (Afanas'ev and Stesmans, 2000)."], "quench_ps": 14.4, "partly_crystallised": false, "density_g_cm3": 3.2, "optical_permittivity_zz": 4.34, "gap_ev": {"r2scan": 3.325, "hse06": 4.557, "dielectric_dependent_pbe0": 5.133, "dielectric_dependent_pbe0_with_vibrations": 4.782}, "cations": {"Al": {"anions_around": 4.25, "median_bond_angstrom": 1.785}, "Ti": {"anions_around": 5.094, "median_bond_angstrom": 1.891}}, "largest_force_left_ev_angstrom": 0.041, "structure_from_learned_potential": {"lattice_angstrom": [[11.287, 0.0, 0.0], [0.0, 11.287, 0.0], [0.0, 0.0, 11.287]], "sites_fractional": [["O", 0.2662, 0.003, 0.6342], ["O", 0.6882, 0.7164, 0.6062], ["O", 0.4228, 0.5458, 0.9754], ["O", 0.869, 0.3721, 0.1871], ["O", 0.1109, 0.9847, 0.3119], ["O", 0.3088, 0.8794, 0.4176], ["Ti", 0.3403, 0.8546, 0.1093], ["Ti", 0.2088, 0.8536, 0.6251], ["Ti", 0.5349, 0.7777, 0.6648], ["O", 0.3816, 0.611, 0.4063], ["Ti", 0.3203, 0.1432, 0.6927], ["O", 0.7027, 0.956, 0.2531], ["O", 0.7019, 0.8009, 0.9867], ["Ti", 0.1214, 0.6609, 0.1788], ["Ti", 0.7184, 0.0602, 0.3825], ["O", 0.2057, 0.5373, 0.114], ["Ti", 0.3923, 0.0007, 0.336], ["O", 0.4645, 0.4434, 0.2041], ["O", 0.0602, 0.3525, 0.0291], ["O", 0.2407, 0.7717, 0.212], ["Ti", 0.8104, 0.0898, 0.682], ["Ti", 0.0184, 0.0485, 0.4601], ["Ti", 0.4813, 0.7527, 0.3803], ["O", 0.9718, 0.6121, 0.639], ["O", 0.7375, 0.4589, 0.3588], ["O", 0.276, 0.3813, 0.3827], ["Ti", 0.7223, 0.6236, 0.481], ["O", 0.3282, 0.0027, 0.1712], ["O", 0.3555, 0.7669, 0.6607], ["O", 0.939, 0.0548, 0.6092], ["Al", 0.5859, 0.2502, 0.7024], ["O", 0.4692, 0.2922, 0.9892], ["O", 0.2805, 0.52, 0.693], ["O", 0.6433, 0.5589, 0.0387], ["Ti", 0.6051, 0.2076, 0.9795], ["O", 0.4944, 0.6014, 0.6045], ["Ti", 0.846, 0.859, 0.8983], ["O", 0.7034, 0.2152, 0.356], ["O", 0.8304, 0.9763, 0.0318], ["Al", 0.1747, 0.4053, 0.7062], ["O", 0.8742, 0.2176, 0.7727], ["O", 0.3023, 0.1332, 0.342], ["O", 0.8849, 0.2063, 0.0086], ["Ti", 0.0445, 0.5933, 0.4987], ["Ti", 0.5174, 0.434, 0.0551], ["Ti", 0.979, 0.0707, 0.9863], ["Al", 0.5478, 0.0084, 0.5705], ["O", 0.7051, 0.0287, 0.5514], ["O", 0.7017, 0.2521, 0.5976], ["O", 0.8761, 0.4518, 0.9346], ["Ti", 0.1136, 0.7846, 0.9141], ["O", 0.0252, 0.4655, 0.3573], ["Ti", 0.1552, 0.8423, 0.367], ["Ti", 0.1245, 0.3388, 0.4175], ["O", 0.5643, 0.6781, 0.8072], ["O", 0.0485, 0.7364, 0.0674], ["O", 0.0283, 0.4213, 0.7742], ["O", 0.078, 0.1969, 0.4777], ["O", 0.8532, 0.5886, 0.1621], ["O", 0.526, 0.0496, 0.4133], ["O", 0.6941, 0.4835, 0.565], ["O", 0.4673, 0.8514, 0.2559], ["Ti", 0.7913, 0.4681, 0.0649], ["Ti", 0.6151, 0.5334, 0.7025], ["O", 0.6716, 0.3429, 0.053], ["O", 0.881, 0.0521, 0.382], ["O", 0.471, 0.7903, 0.0326], ["O", 0.051, 0.0966, 0.1208], ["O", 0.5978, 0.0643, 0.0564], ["O", 0.0837, 0.8946, 0.5103], ["Ti", 0.8759, 0.5096, 0.2992], ["Ti", 0.4121, 0.4534, 0.3557], ["O", 0.7662, 0.5501, 0.7704], ["O", 0.3208, 0.1407, 0.8481], ["O", 0.4822, 0.1481, 0.6378], ["O", 0.5203, 0.847, 0.5054], ["O", 0.5456, 0.9256, 0.7081], ["O", 0.1007, 0.2617, 0.2627], ["Ti", 0.6876, 0.9406, 0.0973], ["O", 0.2563, 0.208, 0.0857], ["O", 0.6406, 0.1782, 0.829], ["Ti", 0.2574, 0.5177, 0.9606], ["O", 0.2369, 0.3781, 0.8769], ["Ti", 0.9619, 0.3023, 0.874], ["O", 0.2347, 0.2701, 0.6568], ["O", 0.1324, 0.8245, 0.7541], ["O", 0.6197, 0.6757, 0.3651], ["O", 0.0025, 0.9218, 0.9153], ["O", 0.5147, 0.3691, 0.4459], ["Ti", 0.9185, 0.5674, 0.7877], ["Ti", 0.6705, 0.3385, 0.4598], ["Ti", 0.2047, 0.1299, 0.2091], ["Ti", 0.3311, 0.6199, 0.5889], ["O", 0.8003, 0.9566, 0.784], ["Al", 0.2277, 0.2298, 0.9344], ["O", 0.1819, 0.6903, 0.5294], ["O", 0.1748, 0.6306, 0.89], ["O", 0.0797, 0.174, 0.8907], ["O", 0.2394, 0.8573, 0.9839], ["O", 0.8781, 0.6254, 0.4301], ["O", 0.1125, 0.4477, 0.5521], ["Ti", 0.9901, 0.2731, 0.1369], ["O", 0.9245, 0.7147, 0.8626], ["Ti", 0.5739, 0.6916, 0.966], ["O", 0.5536, 0.396, 0.7456], ["O", 0.0671, 0.6982, 0.3321]]}, "structure_after_r2scan": {"lattice_angstrom": [[11.379, 0.066, 0.186], [0.066, 10.938, 0.159], [0.186, 0.159, 11.514]], "sites_fractional": [["O", 0.2765, 0.9976, 0.627], ["O", 0.6797, 0.7078, 0.6038], ["O", 0.3892, 0.5082, 0.9781], ["O", 0.8655, 0.3742, 0.1824], ["O", 0.1297, 0.0063, 0.3231], ["O", 0.3336, 0.8958, 0.4003], ["Ti", 0.3347, 0.8405, 0.1118], ["Ti", 0.2041, 0.8509, 0.6397], ["Ti", 0.5259, 0.7747, 0.6649], ["O", 0.3934, 0.6143, 0.4066], ["Ti", 0.3245, 0.1371, 0.6872], ["O", 0.7217, 0.9469, 0.2615], ["O", 0.7018, 0.8048, 0.994], ["Ti", 0.1203, 0.6465, 0.2047], ["Ti", 0.7353, 0.0506, 0.3884], ["O", 0.2213, 0.5379, 0.138], ["Ti", 0.4168, 0.0119, 0.3136], ["O", 0.4643, 0.4362, 0.2046], ["O", 0.075, 0.3882, 0.0286], ["O", 0.246, 0.7667, 0.2294], ["Ti", 0.8067, 0.0956, 0.6791], ["Ti", 0.0266, 0.0647, 0.461], ["Ti", 0.4908, 0.7593, 0.3742], ["O", 0.9698, 0.648, 0.6459], ["O", 0.7495, 0.4539, 0.3694], ["O", 0.2741, 0.3944, 0.3908], ["Ti", 0.7243, 0.618, 0.4817], ["O", 0.3258, 0.9956, 0.1618], ["O", 0.3514, 0.762, 0.6649], ["O", 0.9378, 0.0784, 0.6052], ["Al", 0.5857, 0.2398, 0.7114], ["O", 0.4638, 0.2708, 0.9903], ["O", 0.2527, 0.513, 0.6595], ["O", 0.6248, 0.5443, 0.0187], ["Ti", 0.5989, 0.1894, 0.9822], ["O", 0.4876, 0.5881, 0.6171], ["Ti", 0.8463, 0.8653, 0.9056], ["O", 0.7202, 0.2122, 0.3682], ["O", 0.8186, 0.992, 0.0315], ["Al", 0.1796, 0.3931, 0.7289], ["O", 0.8665, 0.2164, 0.783], ["O", 0.3295, 0.1534, 0.3109], ["O", 0.8967, 0.2244, 0.0166], ["Ti", 0.0302, 0.6368, 0.4998], ["Ti", 0.4995, 0.4227, 0.0496], ["Ti", 0.9774, 0.0738, 0.0032], ["Al", 0.5503, 0.0066, 0.5618], ["O", 0.7099, 0.0161, 0.5492], ["O", 0.7066, 0.2396, 0.6097], ["O", 0.8704, 0.4506, 0.9328], ["Ti", 0.1054, 0.7709, 0.9318], ["O", 0.0319, 0.5013, 0.2781], ["Ti", 0.1738, 0.8546, 0.3776], ["Ti", 0.1185, 0.3656, 0.3893], ["O", 0.5639, 0.6786, 0.8071], ["O", 0.0461, 0.7151, 0.0902], ["O", 0.0268, 0.423, 0.7669], ["O", 0.0743, 0.2248, 0.4627], ["O", 0.8047, 0.5893, 0.1526], ["O", 0.5385, 0.0507, 0.4065], ["O", 0.6944, 0.4746, 0.5713], ["O", 0.4925, 0.8572, 0.2428], ["Ti", 0.7759, 0.453, 0.0589], ["Ti", 0.618, 0.531, 0.707], ["O", 0.6663, 0.3238, 0.0499], ["O", 0.8961, 0.0437, 0.3836], ["O", 0.4611, 0.7638, 0.0336], ["O", 0.0503, 0.1031, 0.1295], ["O", 0.5844, 0.054, 0.0823], ["O", 0.0938, 0.9132, 0.5188], ["Ti", 0.8681, 0.5219, 0.2787], ["Ti", 0.4178, 0.451, 0.3543], ["O", 0.7712, 0.5546, 0.7655], ["O", 0.3231, 0.1182, 0.8398], ["O", 0.4859, 0.1507, 0.6315], ["O", 0.5221, 0.8423, 0.5053], ["O", 0.54, 0.9258, 0.7022], ["O", 0.1133, 0.2759, 0.2489], ["Ti", 0.688, 0.9357, 0.1139], ["O", 0.2507, 0.2072, 0.0709], ["O", 0.6341, 0.156, 0.833], ["Ti", 0.2221, 0.4906, 0.9855], ["O", 0.2367, 0.3636, 0.8697], ["Ti", 0.9547, 0.3012, 0.8697], ["O", 0.224, 0.2598, 0.6597], ["O", 0.1326, 0.8231, 0.7736], ["O", 0.6266, 0.6736, 0.3672], ["O", 0.0003, 0.9182, 0.939], ["O", 0.522, 0.3672, 0.4426], ["Ti", 0.92, 0.5754, 0.7859], ["Ti", 0.6763, 0.3346, 0.4663], ["Ti", 0.2153, 0.1314, 0.2041], ["Ti", 0.3334, 0.6191, 0.5792], ["O", 0.8087, 0.9544, 0.7833], ["Al", 0.2302, 0.2102, 0.9222], ["O", 0.1923, 0.7144, 0.5247], ["O", 0.1571, 0.6101, 0.9013], ["O", 0.077, 0.172, 0.8959], ["O", 0.2318, 0.8402, 0.9955], ["O", 0.8772, 0.632, 0.4223], ["O", 0.0672, 0.4796, 0.4991], ["Ti", 0.0042, 0.2946, 0.1322], ["O", 0.9233, 0.7144, 0.8771], ["Ti", 0.5821, 0.6967, 0.9615], ["O", 0.5595, 0.389, 0.7571], ["O", 0.0664, 0.7298, 0.3502]]}, "run_times": ["r²SCAN and HSE06 on the channel in our DFT code, 2 runs (3 to 12 atoms): 8 to 30 s each on 16 vCPUs (AMD EPYC, Intel Xeon).", "melt and quench of the film with PET-MAD, 16 runs (130 atoms): 1,498 to 1,637 s each on 4 vCPUs (AMD EPYC).", "relaxation of the sheet on the film with PET-MAD and D3, 16 runs (166 atoms): 417 to 901 s each on 4 vCPUs (AMD EPYC).", "r²SCAN+rVV10 relaxation of the stack in our DFT code, 16 runs (166 atoms): 62 to 197 s each on 16 vCPUs (AMD EPYC, Intel Xeon).", "melt, quench and vibrations of the glass with PET-MAD, on its energy's gradient, 6 runs (106 atoms): 1,972 to 2,192 s each on 4 vCPUs (Intel Xeon).", "r²SCAN relaxation of the glass in our DFT code, 6 runs (106 atoms): 150 to 600 s each on 16 vCPUs (AMD EPYC).", "levels of the glass in our DFT code, once with HSE06 and twice with dielectric-dependent PBE0, 6 runs (106 atoms): 259 to 404 s each on 16 vCPUs (AMD EPYC)."]}